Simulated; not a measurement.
{"formula": "Rb3Co(NO3)Cl4", "space_group": "Pnma", "property": "dielectric response", "method": {"name": "r²SCAN+U (U = 2.3 eV on Co) finite displacements for the vibrations and the Born charges, by forces and Berry phases, and HSE06 perturbation theory for the electronic permittivity, at 0 K, in its magnetic order", "program": "dft", "known_error": "In our tests of this method on magnetic insulators in which HSE06 gave a value, most of them with a U, the electronic permittivity was typically 5% from the measured one (12 crystals, whose mean errors reached 10%), and the static one typically 7% (15, many measured at room temperature, whose mean errors reached 21%)."}, "notes": ["Perturbation theory here doesn't take r²SCAN with spin, so the electronic permittivity is HSE06's, on the same structure.", "The indices and the reflectance, at normal incidence, hold well below the gap and above the vibrations, and the polarisability is by Clausius and Mossotti's relation. A single permittivity is a mean over directions, and the single index and the reflectance follow from the mean electronic permittivity. The principal indices are listed lowest first, and the birefringence is their spread.", "Tensors have x along a and y in the plane of a and b, and a Born tensor is that of the atom at its site's listed position, with a row for each direction of the field. An element's sites are numbered in the structure's order.", "The listed frequencies are harmonic, at Γ and transverse, with each degenerate set given once. Stability away from Γ wasn't calculated.", "The remaining notes are on the crystal's structure and ground state.", "In our tests on five chlorides and bromides, the gap in r²SCAN with a U was up to 1.5 eV too narrow.", "r²SCAN+U can choose the wrong magnetic order, or give one to a crystal that really has none."], "caution": "The crystal's structure or ground state is in some doubt; see the notes after the results.", "structure": {"cell": {"a": 9.376, "b": 10.111, "c": 12.509}, "sites": [["Rb", "4c", 0.0842, 0.25, 0.0336], ["Rb", "8d", 0.1194, 0.5051, 0.3197], ["Co", "4c", 0.1787, 0.25, 0.5905], ["N", "4c", 0.3405, 0.25, 0.2732], ["Cl", "4c", 0.1232, 0.25, 0.7689], ["Cl", "4c", 0.4708, 0.25, 0.005], ["Cl", "8d", 0.197, 0.563, 0.0536], ["O", "4c", 0.2147, 0.25, 0.239], ["O", "8d", 0.0981, 0.6425, 0.7916]], "relaxed_in": "r²SCAN+U (U = 2.3 eV on Co)", "starting_structure": "a measured one from the Crystallography Open Database"}, "values": {"static_permittivity": 5.31, "electronic_permittivity": 2.39, "ionic_permittivity": 2.92, "refractive_index": 1.54, "principal_refractive_indices": [1.52, 1.552, 1.562], "birefringence": 0.042, "reflectance_below_the_gap": 0.046, "electronic_polarisability_Å3_per_formula_unit": 22.4, "static_permittivity_tensor": [[5.69, 0, 0], [0, 5.22, 0], [0, 0, 5.01]], "electronic_permittivity_tensor": [[2.41, 0, 0], [0, 2.44, 0], [0, 0, 2.31]], "born_charges_e": [{"site": "Rb1", "mean": 1.3, "tensor": [[1.38, 0, 0.07], [0, 1.18, 0], [0.01, 0, 1.35]]}, {"site": "Rb2", "mean": 1.22, "tensor": [[1.18, -0.13, -0.07], [-0.04, 1.3, -0.02], [-0.08, -0.05, 1.18]]}, {"site": "Co", "mean": 1.62, "tensor": [[1.58, 0, 0.02], [0, 1.68, 0], [0, 0, 1.59]]}, {"site": "N", "mean": 1.84, "tensor": [[2.42, 0, 0.83], [0, 2.66, 0], [0.81, 0, 0.45]]}, {"site": "Cl1", "mean": -1.02, "tensor": [[-0.84, 0, 0.09], [0, -0.78, 0], [0.09, 0, -1.45]]}, {"site": "Cl2", "mean": -0.98, "tensor": [[-1.24, 0, 0.22], [0, -0.8, 0], [0.26, 0, -0.91]]}, {"site": "Cl3", "mean": -1.01, "tensor": [[-0.93, -0.28, -0.03], [-0.31, -1.29, -0.1], [-0.04, -0.17, -0.81]]}, {"site": "O1", "mean": -1.07, "tensor": [[-1.73, 0, -0.46], [0, -0.82, 0], [-0.46, 0, -0.67]]}, {"site": "O2", "mean": -1.05, "tensor": [[-1.03, -0.48, 0.17], [-0.46, -1.57, 0.12], [0.16, 0.13, -0.54]]}], "infrared_active_frequencies_cm-1": [38, 45, 48, 53, 55, 55, 61, 61, 63, 69, 70, 71, 73, 73, 76, 81, 81, 83, 87, 97, 100, 102, 106, 113, 115, 119, 120, 125, 127, 130, 133, 138, 143, 143, 151, 154, 155, 278, 279, 298, 299, 308, 309, 315, 720, 722, 730, 830, 831, 1082, 1082, 1378, 1408, 1416], "permittivity_that_each_adds": [0.03, 0.05, 0.1, 0.02, 0.07, 0.09, 0.4, 0.0, 0.07, 0.13, 0.0, 0.02, 0.0, 0.04, 0.15, 0.21, 0.02, 0.0, 0.17, 0.0, 0.0, 0.14, 0.04, 0.15, 0.2, 0.1, 0.11, 0.07, 0.11, 0.02, 0.07, 0.0, 0.01, 0.0, 0.0, 0.01, 0.06, 0.0, 0.0, 0.07, 0.0, 0.0, 0.06, 0.07, 0.0, 0.0, 0.0, 0.0, 0.0, 0.0, 0.0, 0.02, 0.02, 0.0], "other_optical_frequencies_cm-1": [28, 31, 33, 35, 42, 44, 44, 45, 47, 49, 53, 54, 54, 55, 59, 60, 60, 61, 64, 64, 65, 65, 67, 68, 69, 72, 73, 75, 75, 77, 78, 79, 82, 84, 85, 86, 94, 99, 101, 103, 105, 108, 111, 114, 115, 116, 120, 121, 125, 126, 129, 130, 133, 135, 136, 141, 144, 144, 145, 147, 149, 150, 154, 156, 278, 279, 298, 302, 305, 312, 315, 320, 321, 720, 722, 729, 729, 730, 831, 831, 1082, 1082, 1378, 1403, 1404, 1414, 1420], "highest_polar_longitudinal_frequency_cm-1": 1429}, "ground_state": {"method": "r²SCAN+U", "program": "dft", "energy_above_hull_meV_per_atom": 0, "magnetic_order": "antiferromagnetic", "kind_of_order_is_decided_in_this_method": false}, "notes_on_the_results": {"notes": ["Of the 2.92 that the ions add to the mean permittivity, 0.40 comes from the vibration at 61 cm⁻¹ (kinetic energy 39% Cl, 31% Rb, 17% Co and 10% O). The lowest vibration that adds 0.1 or more is at 48 cm⁻¹ (90% Rb), and adds 0.10. The polar vibrations' mean frequency, weighted by what each adds and taken over inverse squares, is 81 cm⁻¹. That leaves out those under 48 cm⁻¹, which together add only 0.08.", "The lowest optical vibration's kinetic energy is 51% Rb, 21% Cl and 16% O, and the highest one's 71% N and 29% O.", "The structure's symmetry forbids piezoelectricity.", "For comparison, the crystal was relaxed again and calculated wholly in PBEsol, with a U of 3.32 eV on Co. Its volume there is 1.5% smaller. Its gap on the k-mesh is then 2.74 eV. That gives a mean electronic permittivity of 2.58 and a static one of 6.23, with the lowest vibration at 24 cm⁻¹. That relaxation, and any run in PBEsol with phonons or Berry phases, count in this record's times, but not in its values.", "The remaining notes are on the crystal's structure and ground state.", "The magnetic order is undecided, since the lowest states are too close to rank with confidence."]}, "run_times": {"this_property": ["r²SCAN+U finite-difference Γ-point phonons with their ground state (48 atoms, 8 k-points, spin-polarised): 62 min on 16 vCPUs (Intel Xeon).", "r²SCAN+U single point with Berry-phase polarisation, 43 runs (48 atoms, 18 k-points, spin-polarised): 31 to 81 s each on 16 vCPUs, summing to 37 min.", "HSE06 single point (48 atoms, 4 k-points, spin-polarised): 21 min on 16 vCPUs (Intel Xeon).", "HSE06 DFPT permittivity and Born charges with their ground state (48 atoms, 4 k-points, further k-points of its own for the field's response, spin-polarised): 15 min on 32 vCPUs (AMD EPYC).", "PBEsol+U single point, 2 runs (48 atoms, 8 k-points, spin-polarised): 46 to 53 s each on 4 vCPUs.", "PBEsol+U single point (48 atoms, 36 k-points, spin-polarised): 58 s on 16 vCPUs (AMD EPYC).", "PBEsol+U search for the lowest filling of the orbitals (48 atoms, 4 k-points, spin-polarised, light settings): 71 s on 16 vCPUs (AMD EPYC).", "PBEsol+U relaxation (48 atoms, 8 k-points, spin-polarised, 5 steps): 34 s on 16 vCPUs (AMD EPYC).", "PBEsol+U single point with band energies, 2 runs (48 atoms, 36 k-points, spin-polarised): 77 s (bands at 22 k-points) and 3.6 min (bands at 47 k-points) on 16 vCPUs.", "PBEsol+U DFPT Γ-point phonons, permittivity and Born charges with their ground state (48 atoms, 3×3×3 k-mesh, further k-points of its own for the field's response, spin-polarised): 51 min on 16 vCPUs (Intel Xeon).", "Together these used 56 vCPU-hours."]}}